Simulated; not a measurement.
{"formula": "K2Cu3Ge5O14", "space_group": "P-1", "property": "electronic permittivity and Born charges", "method": {"name": "HSE06 perturbation theory, with the ions held, on the structure from r²SCAN, in its magnetic order", "program": "dft", "known_error": "In our tests of HSE06 on 15 magnetic insulators, beside four in which it gave no value or didn't finish, the electronic permittivity was typically 6% from the measured one, and no crystal's mean error was much over 10%, except in two compounds of Eu, whose values were 20 and 51% too high."}, "notes": ["The indices and the reflectance, at normal incidence, hold well below the gap and above the vibrations, and the polarisability is by Clausius and Mossotti's relation. A single permittivity is a mean over directions, and the single index and the reflectance follow from the mean electronic permittivity. The principal indices are listed lowest first, and the birefringence is their spread.", "Tensors have x along a and y in the plane of a and b, and a Born tensor is that of the atom at its site's listed position, with a row for each direction of the field. An element's sites are numbered in the structure's order.", "The structure's stability wasn't tested in HSE06.", "The remaining notes are on the crystal's structure and ground state.", "r²SCAN can choose the wrong magnetic order, or give one to a crystal that really has none."], "caution": "The crystal's structure or ground state is in some doubt; see the notes after the results.", "values": {"electronic_permittivity": 3.08, "refractive_index": 1.76, "principal_refractive_indices": [1.684, 1.773, 1.809], "birefringence": 0.125, "reflectance_below_the_gap": 0.075, "electronic_polarisability_Å3_per_formula_unit": 31.9, "electronic_permittivity_tensor": [[3.1, -0.14, -0.07], [-0.14, 2.92, -0.02], [-0.07, -0.02, 3.23]], "born_charges_e": [{"site": "K", "mean": 1.26, "tensor": [[1.24, -0.05, 0.05], [0.01, 1.41, -0.02], [0.04, -0.07, 1.12]]}, {"site": "Cu1", "mean": 1.92, "tensor": [[2.35, -0.26, -0.12], [0.05, 1.3, -0.34], [-0.19, -0.3, 2.1]]}, {"site": "Cu2", "mean": 1.87, "tensor": [[1.87, -0.58, -0.03], [-0.4, 1.42, 0.12], [-0.05, -0.06, 2.33]]}, {"site": "Ge1", "mean": 3.96, "tensor": [[4.0, 0.84, -0.44], [-0.73, 3.42, -0.24], [-0.27, 0.61, 4.47]]}, {"site": "Ge2", "mean": 3.38, "tensor": [[3.14, -0.02, -0.42], [-0.17, 3.61, -0.02], [-0.19, -0.39, 3.4]]}, {"site": "Ge3", "mean": 3.35, "tensor": [[2.89, -0.36, -0.06], [-0.18, 3.71, -0.12], [-0.29, 0.22, 3.45]]}, {"site": "O1", "mean": -1.7, "tensor": [[-1.97, 0.53, -0.05], [0.53, -1.48, 0.29], [-0.12, 0.33, -1.66]]}, {"site": "O2", "mean": -1.86, "tensor": [[-1.64, 0.13, 0.56], [0.12, -1.26, -0.12], [0.58, -0.13, -2.67]]}, {"site": "O3", "mean": -1.88, "tensor": [[-1.64, 0.07, -0.02], [0.22, -1.92, -0.62], [0.05, -0.72, -2.07]]}, {"site": "O4", "mean": -1.96, "tensor": [[-1.23, 0.01, 0.11], [-0.17, -3.37, 0.06], [0.13, 0.19, -1.27]]}, {"site": "O5", "mean": -1.8, "tensor": [[-2.16, -0.09, -0.01], [0.08, -1.25, 0], [-0.03, -0.11, -1.98]]}, {"site": "O6", "mean": -1.71, "tensor": [[-1.65, 0.59, -0.27], [0.66, -1.51, 0.21], [-0.16, 0.18, -1.98]]}, {"site": "O7", "mean": -1.89, "tensor": [[-2.03, -0.52, 0.41], [-0.37, -1.72, 0.51], [0.28, 0.41, -1.94]]}]}, "structure": {"cell": {"a": 6.236, "b": 7.182, "c": 7.867, "alpha": 81.12, "beta": 71.03, "gamma": 79.64}, "sites": [["K", "2i", 0.2718, 0.5161, 0.8418], ["Cu", "1a", 0, 0, 0], ["Cu", "2i", 0.3417, 0.0282, 0.6735], ["Ge", "1d", 0.5, 0, 0], ["Ge", "2i", 0.174, 0.7289, 0.3027], ["Ge", "2i", 0.2105, 0.2622, 0.3141], ["O", "2i", 0.055, 0.1855, 0.7819], ["O", "2i", 0.0797, 0.7189, 0.5433], ["O", "2i", 0.2291, 0.1739, 0.1154], ["O", "2i", 0.2698, 0.4972, 0.2338], ["O", "2i", 0.3167, 0.8946, 0.9076], ["O", "2i", 0.3974, 0.1576, 0.4352], ["O", "2i", 0.4282, 0.8272, 0.2182]], "relaxed_in": "r²SCAN", "starting_structure": "a calculated one from the Materials Project"}, "ground_state": {"method": "r²SCAN", "program": "dft", "energy_above_hull_meV_per_atom": 27, "magnetic_order": "antiferromagnetic"}, "notes_on_the_results": {"notes": ["The remaining notes are on the crystal's structure and ground state.", "Without a U, the gap in r²SCAN of a compound with moments on an open d shell can be several times too narrow."]}, "run_times": {"this_property": ["HSE06 single point (48 atoms, 9 k-points, spin-polarised): 2.0 min on 16 vCPUs (Intel Xeon).", "HSE06 DFPT permittivity and Born charges with their ground state (48 atoms, 9 k-points, further k-points of its own for the field's response, spin-polarised): 30 min on 32 vCPUs (Intel Xeon).", "Together these used 17 vCPU-hours."]}}